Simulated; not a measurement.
{"material": "amorphous Sc₀.₇La₀.₃O₁.₅ on GaN", "family": "amorphous insulators on GaN and silicon carbide", "design": {"channel": "GaN", "host": "Sc", "guest": "La", "share": 0.3, "nitrogen": 0}, "what": "one periodic stack of amorphous Sc₀.₇La₀.₃O₁.₅ and GaN(0001), with two interfaces", "formula": "Ga120La12Sc28H18N120O69", "method": "Quenched from the melt with the learned potential PET-MAD, and partly relaxed in r²SCAN with the channel's inner planes held. The barriers use this stack's line-up, HSE06 edges for the channel, and dielectric-dependent PBE0 edges for the vibrating glass. The channel is two mirrored halves, whose backs are capped with hydrogen and face each other across a gap.", "check_against_measurements": {"summary": "Barriers for holes were compared with 18 photoemission values from three groups, mostly of simple oxides on GaN. A change of insulator within one group's values was 0.63 eV off, against 1.03 eV for predicting no change, but among the metal oxides alone it was hardly better than predicting no change. Barriers for electrons failed the same check (1.6 eV off, no better than no change), and oxynitrides, the interface's own dipole and the other properties are unchecked.", "properties": {"barrier for holes": {"bar": "missed, with an error in a change of 0.63 eV, where 0.5 was allowed and predicting no change gives 1.03", "least_change_taken_as_resolved": "0.65 eV"}}, "failed": {"barrier for electrons": "an error in a change of 1.63 eV, against a bar of 0.50 and 1.60 for predicting no change"}}, "known_limit": "Against 12 measured cases on GaN and SiC, ten of this method's conduction edges were within about 0.8 eV, as often high as low. MgO's was about 3 eV too low, and that of an oxide of Al and Ti 1.5 eV too high. So a change in the barrier for electrons between insulators was no better than predicting none.", "caveats": ["By our own rule, a cell is partly crystallised if its cations' strongest Bragg peak is over half a perfect crystal's. Glassy ones have 0.15 to 0.4 of it, and some lie between.", "The hybrid's gaps of these glasses can miss those of real films by about 2 eV either way. Silica's is 9.9 eV against a measured 8.9 (Afanas'ev and Stesmans, 2000), and MgO's barriers on GaN are 2.3 eV for holes and 0.1 for electrons, against a measured 1.2 and 2.8 (Supardan and colleagues, 2019)."], "quench_ps": 14.1, "partly_crystallised": false, "strongest_bragg_peak_of_the_cations": 0.431, "barriers_ev": {"electrons": 1.924, "holes": 0.661}, "r2scan_gap_at_one_k_point_ev": 1.78, "largest_force_left_ev_angstrom": 0.086, "structure_from_learned_potential": {"lattice_angstrom": [[9.567, 5.524, 0.0], [-9.567, 5.524, 0.0], [0.0, 0.0, 44.911]], "sites_fractional": [["Ga", 0.0036, 0.4977, 0.6224], ["Ga", 0.1653, 0.8302, 0.6235], ["Ga", 0.0037, 0.9991, 0.6243], ["Ga", 0.1687, 0.3333, 0.6263], ["Ga", 0.3361, 0.6664, 0.6254], ["Ga", 0.3368, 0.1678, 0.6244], ["Ga", 0.503, 0.4983, 0.6278], ["Ga", 0.6636, 0.8302, 0.6259], ["Ga", 0.5008, 0.9986, 0.6241], ["Ga", 0.6673, 0.3327, 0.6228], ["Ga", 0.8345, 0.6705, 0.6248], ["Ga", 0.8342, 0.1619, 0.6247], ["N", 0.1697, 0.6661, 0.6101], ["N", 0.3327, 0.9988, 0.6104], ["N", 0.1686, 0.1672, 0.6111], ["N", 0.3355, 0.4988, 0.6116], ["N", 0.5003, 0.8319, 0.6104], ["N", 0.5004, 0.3336, 0.6102], ["N", 0.6656, 0.6651, 0.6114], ["N", 0.834, 0.9946, 0.6107], ["N", 0.6689, 0.1651, 0.6105], ["N", 0.8371, 0.5029, 0.6103], ["N", 0.0015, 0.8335, 0.6099], ["N", 0.0014, 0.3295, 0.6106], ["Ga", 0.1678, 0.6669, 0.5666], ["Ga", 0.3334, 0.0001, 0.5668], ["Ga", 0.1669, 0.1671, 0.5672], ["Ga", 0.3339, 0.4997, 0.5678], ["Ga", 0.5001, 0.8328, 0.567], ["Ga", 0.4997, 0.334, 0.5669], ["Ga", 0.6659, 0.6662, 0.5676], ["Ga", 0.8331, 0.9987, 0.5671], ["Ga", 0.6671, 0.1663, 0.5668], ["Ga", 0.8339, 0.5009, 0.5668], ["Ga", 1.0, 0.8333, 0.5666], ["Ga", 0.0005, 0.3323, 0.5669], ["N", 0.0, 0.5, 0.5527], ["N", 0.1667, 0.8333, 0.5527], ["N", 0.0, 0.0, 0.5527], ["N", 0.1667, 0.3333, 0.5527], ["N", 0.3333, 0.6667, 0.5527], ["N", 0.3333, 0.1667, 0.5527], ["N", 0.5, 0.5, 0.5527], ["N", 0.6667, 0.8333, 0.5527], ["N", 0.5, 0.0, 0.5527], ["N", 0.6667, 0.3333, 0.5527], ["N", 0.8333, 0.6667, 0.5527], ["N", 0.8333, 0.1667, 0.5527], ["Ga", 0.0, 0.5, 0.5091], ["Ga", 0.1667, 0.8333, 0.5091], ["Ga", 0.0, 0.0, 0.5091], ["Ga", 0.1667, 0.3333, 0.5091], ["Ga", 0.3333, 0.6667, 0.5091], ["Ga", 0.3333, 0.1667, 0.5091], ["Ga", 0.5, 0.5, 0.5091], ["Ga", 0.6667, 0.8333, 0.5091], ["Ga", 0.5, 0.0, 0.5091], ["Ga", 0.6667, 0.3333, 0.5091], ["Ga", 0.8333, 0.6667, 0.5091], ["Ga", 0.8333, 0.1667, 0.5091], ["N", 0.1667, 0.6667, 0.4948], ["N", 0.3333, 1.0, 0.4948], ["N", 0.1667, 0.1667, 0.4948], ["N", 0.3333, 0.5, 0.4948], ["N", 0.5, 0.8333, 0.4948], ["N", 0.5, 0.3333, 0.4948], ["N", 0.6667, 0.6667, 0.4948], ["N", 0.8333, 1.0, 0.4948], ["N", 0.6667, 0.1667, 0.4948], ["N", 0.8333, 0.5, 0.4948], ["N", 0.0, 0.8333, 0.4948], ["N", 1.0, 0.3333, 0.4948], ["Ga", 0.1667, 0.6667, 0.4513], ["Ga", 0.3333, 1.0, 0.4513], ["Ga", 0.1667, 0.1667, 0.4513], ["Ga", 0.3333, 0.5, 0.4513], ["Ga", 0.5, 0.8333, 0.4513], ["Ga", 0.5, 0.3333, 0.4513], ["Ga", 0.6667, 0.6667, 0.4513], ["Ga", 0.8333, 1.0, 0.4513], ["Ga", 0.6667, 0.1667, 0.4513], ["Ga", 0.8333, 0.5, 0.4513], ["Ga", 0.0, 0.8333, 0.4513], ["Ga", 1.0, 0.3333, 0.4513], ["N", 0.0, 0.5, 0.437], ["N", 0.1667, 0.8333, 0.437], ["N", 0.0, 0.0, 0.437], ["N", 0.1667, 0.3333, 0.437], ["N", 0.3333, 0.6667, 0.437], ["N", 0.3333, 0.1667, 0.437], ["N", 0.5, 0.5, 0.437], ["N", 0.6667, 0.8333, 0.437], ["N", 0.5, 0.0, 0.437], ["N", 0.6667, 0.3333, 0.437], ["N", 0.8333, 0.6667, 0.437], ["N", 0.8333, 0.1667, 0.437], ["Ga", 0.0, 0.5, 0.3934], ["Ga", 0.1667, 0.8333, 0.3934], ["Ga", 0.0, 0.0, 0.3934], ["Ga", 0.1667, 0.3333, 0.3934], ["Ga", 0.3333, 0.6667, 0.3934], ["Ga", 0.3333, 0.1667, 0.3934], ["Ga", 0.5, 0.5, 0.3934], ["Ga", 0.6667, 0.8333, 0.3934], ["Ga", 0.5, 0.0, 0.3934], ["Ga", 0.6667, 0.3333, 0.3934], ["Ga", 0.8333, 0.6667, 0.3934], ["Ga", 0.8333, 0.1667, 0.3934], ["N", 0.1667, 0.6667, 0.3792], ["N", 0.3333, 1.0, 0.3792], ["N", 0.1667, 0.1667, 0.3792], ["N", 0.3333, 0.5, 0.3792], ["N", 0.5, 0.8333, 0.3792], ["N", 0.5, 0.3333, 0.3792], ["N", 0.6667, 0.6667, 0.3792], ["N", 0.8333, 1.0, 0.3792], ["N", 0.6667, 0.1667, 0.3792], ["N", 0.8333, 0.5, 0.3792], ["N", 0.0, 0.8333, 0.3792], ["N", 1.0, 0.3333, 0.3792], ["H", 0.3333, 1.0, 0.3565], ["H", 0.1667, 0.1667, 0.3565], ["H", 0.3333, 0.5, 0.3565], ["H", 0.5, 0.8333, 0.3565], ["H", 0.6667, 0.6667, 0.3565], ["H", 0.6667, 0.1667, 0.3565], ["H", 0.8333, 0.5, 0.3565], ["H", 0.0, 0.8333, 0.3565], ["H", 1.0, 0.3333, 0.3565], ["Ga", 0.9985, 0.4959, 0.9996], ["Ga", 0.1683, 0.8333, 0.9999], ["Ga", 0.0047, 0.0031, 0.9993], ["Ga", 0.1703, 0.3327, 0.9973], ["Ga", 0.3327, 0.6634, 0.9998], ["Ga", 0.3363, 0.1667, 0.0002], ["Ga", 0.5049, 0.492, 0.9996], ["Ga", 0.6672, 0.8281, 0.9975], ["Ga", 0.5008, 0.9982, 0.0079], ["Ga", 0.6662, 0.3305, 0.0015], ["Ga", 0.8335, 0.6627, 0.0104], ["Ga", 0.836, 0.1642, 0.9985], ["N", 0.1656, 0.6649, 0.014], ["N", 0.333, 0.9972, 0.0152], ["N", 0.1697, 0.1668, 0.0142], ["N", 0.3382, 0.4988, 0.0131], ["N", 0.5016, 0.8302, 0.0138], ["N", 0.5009, 0.3279, 0.016], ["N", 0.6658, 0.6629, 0.0153], ["N", 0.8331, 0.996, 0.0131], ["N", 0.67, 0.1635, 0.015], ["N", 0.8341, 0.4958, 0.0159], ["N", 0.0013, 0.8334, 0.0144], ["N", 0.0022, 0.3317, 0.0136], ["Ga", 0.1664, 0.6662, 0.0575], ["Ga", 0.3321, 0.0002, 0.0589], ["Ga", 0.1672, 0.1677, 0.0574], ["Ga", 0.3333, 0.4987, 0.0569], ["Ga", 0.5002, 0.8309, 0.0583], ["Ga", 0.4997, 0.3329, 0.0585], ["Ga", 0.6638, 0.6661, 0.0589], ["Ga", 0.8332, 0.9996, 0.0568], ["Ga", 0.6691, 0.1676, 0.0588], ["Ga", 0.8339, 0.4974, 0.0595], ["Ga", 0.0025, 0.8362, 0.0588], ["Ga", 0.0011, 0.333, 0.0571], ["N", 0.0, 0.5, 0.0721], ["N", 0.1667, 0.8333, 0.0721], ["N", 0.0, 0.0, 0.0721], ["N", 0.1667, 0.3333, 0.0721], ["N", 0.3333, 0.6667, 0.0721], ["N", 0.3333, 0.1667, 0.0721], ["N", 0.5, 0.5, 0.0721], ["N", 0.6667, 0.8333, 0.0721], ["N", 0.5, 0.0, 0.0721], ["N", 0.6667, 0.3333, 0.0721], ["N", 0.8333, 0.6667, 0.0721], ["N", 0.8333, 0.1667, 0.0721], ["Ga", 0.0, 0.5, 0.1157], ["Ga", 0.1667, 0.8333, 0.1157], ["Ga", 0.0, 0.0, 0.1157], ["Ga", 0.1667, 0.3333, 0.1157], ["Ga", 0.3333, 0.6667, 0.1157], ["Ga", 0.3333, 0.1667, 0.1157], ["Ga", 0.5, 0.5, 0.1157], ["Ga", 0.6667, 0.8333, 0.1157], ["Ga", 0.5, 0.0, 0.1157], ["Ga", 0.6667, 0.3333, 0.1157], ["Ga", 0.8333, 0.6667, 0.1157], ["Ga", 0.8333, 0.1667, 0.1157], ["N", 0.1667, 0.6667, 0.1299], ["N", 0.3333, 1.0, 0.1299], ["N", 0.1667, 0.1667, 0.1299], ["N", 0.3333, 0.5, 0.1299], ["N", 0.5, 0.8333, 0.1299], ["N", 0.5, 0.3333, 0.1299], ["N", 0.6667, 0.6667, 0.1299], ["N", 0.8333, 1.0, 0.1299], ["N", 0.6667, 0.1667, 0.1299], ["N", 0.8333, 0.5, 0.1299], ["N", 0.0, 0.8333, 0.1299], ["N", 1.0, 0.3333, 0.1299], ["Ga", 0.1667, 0.6667, 0.1735], ["Ga", 0.3333, 1.0, 0.1735], ["Ga", 0.1667, 0.1667, 0.1735], ["Ga", 0.3333, 0.5, 0.1735], ["Ga", 0.5, 0.8333, 0.1735], ["Ga", 0.5, 0.3333, 0.1735], ["Ga", 0.6667, 0.6667, 0.1735], ["Ga", 0.8333, 1.0, 0.1735], ["Ga", 0.6667, 0.1667, 0.1735], ["Ga", 0.8333, 0.5, 0.1735], ["Ga", 0.0, 0.8333, 0.1735], ["Ga", 1.0, 0.3333, 0.1735], ["N", 0.0, 0.5, 0.1877], ["N", 0.1667, 0.8333, 0.1877], ["N", 0.0, 0.0, 0.1877], ["N", 0.1667, 0.3333, 0.1877], ["N", 0.3333, 0.6667, 0.1877], ["N", 0.3333, 0.1667, 0.1877], ["N", 0.5, 0.5, 0.1877], ["N", 0.6667, 0.8333, 0.1877], ["N", 0.5, 0.0, 0.1877], ["N", 0.6667, 0.3333, 0.1877], ["N", 0.8333, 0.6667, 0.1877], ["N", 0.8333, 0.1667, 0.1877], ["Ga", 0.0, 0.5, 0.2313], ["Ga", 0.1667, 0.8333, 0.2313], ["Ga", 0.0, 0.0, 0.2313], ["Ga", 0.1667, 0.3333, 0.2313], ["Ga", 0.3333, 0.6667, 0.2313], ["Ga", 0.3333, 0.1667, 0.2313], ["Ga", 0.5, 0.5, 0.2313], ["Ga", 0.6667, 0.8333, 0.2313], ["Ga", 0.5, 0.0, 0.2313], ["Ga", 0.6667, 0.3333, 0.2313], ["Ga", 0.8333, 0.6667, 0.2313], ["Ga", 0.8333, 0.1667, 0.2313], ["N", 0.1667, 0.6667, 0.2456], ["N", 0.3333, 1.0, 0.2456], ["N", 0.1667, 0.1667, 0.2456], ["N", 0.3333, 0.5, 0.2456], ["N", 0.5, 0.8333, 0.2456], ["N", 0.5, 0.3333, 0.2456], ["N", 0.6667, 0.6667, 0.2456], ["N", 0.8333, 1.0, 0.2456], ["N", 0.6667, 0.1667, 0.2456], ["N", 0.8333, 0.5, 0.2456], ["N", 0.0, 0.8333, 0.2456], ["N", 1.0, 0.3333, 0.2456], ["H", 0.3333, 1.0, 0.2683], ["H", 0.1667, 0.1667, 0.2683], ["H", 0.3333, 0.5, 0.2683], ["H", 0.5, 0.8333, 0.2683], ["H", 0.6667, 0.6667, 0.2683], ["H", 0.6667, 0.1667, 0.2683], ["H", 0.8333, 0.5, 0.2683], ["H", 0.0, 0.8333, 0.2683], ["H", 1.0, 0.3333, 0.2683], ["Sc", 0.1687, 0.6582, 0.6901], ["Sc", 0.2763, 0.0525, 0.8196], ["O", 0.4318, 0.0124, 0.8294], ["O", 0.6796, 0.3218, 0.962], ["O", 0.8248, 0.6678, 0.7918], ["O", 0.6597, 0.8422, 0.6673], ["Sc", 0.8919, 0.9999, 0.7507], ["O", 0.9793, 0.524, 0.8501], ["O", 0.8468, 0.1738, 0.9578], ["O", 0.4076, 0.2332, 0.8437], ["La", 0.6413, 0.6547, 0.7494], ["O", 0.8504, 0.683, 0.6661], ["O", 0.4975, 0.4924, 0.6687], ["Sc", 0.6674, 0.5195, 0.8756], ["O", 0.0553, 0.8582, 0.9045], ["Sc", 0.2024, 0.0212, 0.9307], ["O", 0.8587, 0.8462, 0.721], ["O", 0.6932, 0.1251, 0.8507], ["O", 0.0126, 0.1214, 0.7839], ["Sc", 0.321, 0.9882, 0.6857], ["Sc", 0.835, 0.9708, 0.6856], ["O", 0.1569, 0.8199, 0.6655], ["Sc", 0.9933, 0.1374, 0.8256], ["Sc", 0.7559, 0.7685, 0.8208], ["La", 0.871, 0.4952, 0.7574], ["O", 0.8463, 0.1414, 0.6651], ["O", 0.2893, 0.8145, 0.7187], ["La", 0.5408, 0.3156, 0.7043], ["O", 0.1529, 0.9169, 0.7864], ["O", 0.0193, 0.0028, 0.9585], ["O", 0.4603, 0.0909, 0.7208], ["O", 0.2862, 0.4376, 0.8809], ["O", 0.0142, 0.9953, 0.6669], ["Sc", 0.9951, 0.9584, 0.8746], ["O", 0.4667, 0.6682, 0.7236], ["O", 0.727, 0.8634, 0.7823], ["O", 0.5308, 0.815, 0.838], ["O", 0.316, 0.6615, 0.9592], ["La", 0.298, 0.6556, 0.758], ["O", 0.369, 0.1712, 0.781], ["O", 0.148, 0.6352, 0.8987], ["O", 0.4269, 0.9001, 0.7708], ["O", 0.3542, 0.1523, 0.9604], ["Sc", 0.5201, 0.2834, 0.933], ["La", 0.9635, 0.2993, 0.7015], ["O", 0.6715, 0.371, 0.8525], ["Sc", 0.3052, 0.2545, 0.8782], ["O", 0.899, 0.7592, 0.8498], ["La", 0.6648, 0.9444, 0.8838], ["Sc", 0.3092, 0.9838, 0.7523], ["O", 0.6533, 0.2373, 0.9078], ["O", 0.4992, 0.4055, 0.9008], ["O", 0.4831, 0.9916, 0.6647], ["Sc", 0.0136, 0.1749, 0.9328], ["Sc", 0.1033, 0.499, 0.8151], ["O", 0.5246, 0.4669, 0.9601], ["Sc", 0.3429, 0.8286, 0.8519], ["La", 0.5357, 0.9023, 0.705], ["O", 0.164, 0.8348, 0.8455], ["Sc", 0.1551, 0.6677, 0.9415], ["O", 0.1733, 0.5115, 0.7172], ["La", 0.2408, 0.29, 0.7632], ["La", 0.4121, 0.5431, 0.9301], ["O", 0.6001, 0.5813, 0.8381], ["Sc", 0.4459, 0.6121, 0.8536], ["Sc", 0.5222, 0.1467, 0.8704], ["O", 0.9865, 0.6492, 0.7135], ["O", 0.262, 0.6102, 0.8424], ["Sc", 0.0013, 0.8238, 0.6958], ["O", 0.6764, 0.3542, 0.663], ["O", 0.7705, 0.3179, 0.7972], ["O", 0.8022, 0.3682, 0.7146], ["O", 0.3365, 0.1606, 0.6664], ["O", 0.827, 0.5954, 0.9038], ["O", 0.9757, 0.3115, 0.9069], ["Sc", 0.1078, 0.452, 0.8778], ["O", 0.4574, 0.4994, 0.7811], ["O", 0.0455, 0.1571, 0.7232], ["Sc", 0.8499, 0.5106, 0.6804], ["O", 0.1675, 0.4363, 0.7816], ["O", 0.0104, 0.3152, 0.8401], ["O", 0.1351, 0.1362, 0.9047], ["O", 0.8415, 0.9637, 0.8441], ["Sc", 0.0259, 0.7524, 0.8095], ["Sc", 0.8254, 0.3206, 0.9338], ["O", 0.3689, 0.1318, 0.902], ["O", 0.1741, 0.3263, 0.9568], ["O", 0.1801, 0.9964, 0.7159], ["O", 0.7655, 0.0332, 0.7242], ["O", 0.6484, 0.4516, 0.7491], ["O", 0.1649, 0.84, 0.959], ["O", 0.1361, 0.1033, 0.8447], ["O", 0.6564, 0.7843, 0.9586], ["O", 0.08, 0.6287, 0.7877], ["O", 0.9829, 0.507, 0.9588], ["La", 0.5638, 0.3813, 0.8031], ["O", 0.3363, 0.3362, 0.7161], ["Sc", 0.3511, 0.5082, 0.6906], ["Sc", 0.1814, 0.1694, 0.6912], ["Sc", 0.8147, 0.3255, 0.84], ["O", 0.4518, 0.9371, 0.8859], ["O", 0.1732, 0.3292, 0.6682], ["O", 0.8621, 0.9561, 0.9067], ["Sc", 0.0084, 0.6876, 0.8772], ["La", 0.6121, 0.003, 0.8017], ["La", 0.8382, 0.7772, 0.9354], ["O", 0.0075, 0.4945, 0.6645], ["O", 0.3295, 0.6607, 0.6669], ["O", 0.5569, 0.6897, 0.8913]]}, "structure_after_r2scan": {"lattice_angstrom": [[9.567, 5.524, 0.0], [-9.567, 5.524, 0.0], [0.0, 0.0, 44.911]], "sites_fractional": [["Ga", 0.0015, 0.4992, 0.6226], ["Ga", 0.1638, 0.8319, 0.6235], ["Ga", 0.0018, 0.0004, 0.6242], ["Ga", 0.167, 0.335, 0.6261], ["Ga", 0.3339, 0.6676, 0.6249], ["Ga", 0.335, 0.1691, 0.6243], ["Ga", 0.5009, 0.4998, 0.6273], ["Ga", 0.6625, 0.8325, 0.6259], ["Ga", 0.4987, 0.9997, 0.6242], ["Ga", 0.6652, 0.3342, 0.6232], ["Ga", 0.833, 0.6722, 0.6244], ["Ga", 0.8334, 0.1643, 0.6244], ["N", 0.1676, 0.6674, 0.61], ["N", 0.3312, 0.0003, 0.6102], ["N", 0.1671, 0.1687, 0.6109], ["N", 0.3338, 0.5002, 0.6112], ["N", 0.4989, 0.8334, 0.6103], ["N", 0.4987, 0.3348, 0.6101], ["N", 0.6642, 0.667, 0.6112], ["N", 0.8329, 0.9968, 0.6105], ["N", 0.6673, 0.1667, 0.6106], ["N", 0.8352, 0.5039, 0.6102], ["N", 0.0003, 0.8352, 0.6096], ["N", 0.0004, 0.3319, 0.6103], ["Ga", 0.1675, 0.6671, 0.5667], ["Ga", 0.3331, 0.0003, 0.5669], ["Ga", 0.1668, 0.1673, 0.5673], ["Ga", 0.3337, 0.4998, 0.5678], ["Ga", 0.5, 0.8331, 0.5671], ["Ga", 0.4995, 0.3341, 0.567], ["Ga", 0.6657, 0.6665, 0.5677], ["Ga", 0.833, 0.999, 0.5672], ["Ga", 0.6669, 0.1666, 0.5671], ["Ga", 0.8337, 0.501, 0.5669], ["Ga", 0.9999, 0.8336, 0.5666], ["Ga", 0.0005, 0.3328, 0.567], ["N", 0.0, 0.5, 0.5527], ["N", 0.1667, 0.8333, 0.5527], ["N", 0.0, 0.0, 0.5527], ["N", 0.1667, 0.3333, 0.5527], ["N", 0.3333, 0.6667, 0.5527], ["N", 0.3333, 0.1667, 0.5527], ["N", 0.5, 0.5, 0.5527], ["N", 0.6667, 0.8333, 0.5527], ["N", 0.5, 0.0, 0.5527], ["N", 0.6667, 0.3333, 0.5527], ["N", 0.8333, 0.6667, 0.5527], ["N", 0.8333, 0.1667, 0.5527], ["Ga", 0.0, 0.5, 0.5091], ["Ga", 0.1667, 0.8333, 0.5091], ["Ga", 0.0, 0.0, 0.5091], ["Ga", 0.1667, 0.3333, 0.5091], ["Ga", 0.3333, 0.6667, 0.5091], ["Ga", 0.3333, 0.1667, 0.5091], ["Ga", 0.5, 0.5, 0.5091], ["Ga", 0.6667, 0.8333, 0.5091], ["Ga", 0.5, 0.0, 0.5091], ["Ga", 0.6667, 0.3333, 0.5091], ["Ga", 0.8333, 0.6667, 0.5091], ["Ga", 0.8333, 0.1667, 0.5091], ["N", 0.1667, 0.6667, 0.4948], ["N", 0.3333, 1.0, 0.4948], ["N", 0.1667, 0.1667, 0.4948], ["N", 0.3333, 0.5, 0.4948], ["N", 0.5, 0.8333, 0.4948], ["N", 0.5, 0.3333, 0.4948], ["N", 0.6667, 0.6667, 0.4948], ["N", 0.8333, 1.0, 0.4948], ["N", 0.6667, 0.1667, 0.4948], ["N", 0.8333, 0.5, 0.4948], ["N", 0.0, 0.8333, 0.4948], ["N", 1.0, 0.3333, 0.4948], ["Ga", 0.1667, 0.6667, 0.4513], ["Ga", 0.3333, 1.0, 0.4513], ["Ga", 0.1667, 0.1667, 0.4513], ["Ga", 0.3333, 0.5, 0.4513], ["Ga", 0.5, 0.8333, 0.4513], ["Ga", 0.5, 0.3333, 0.4513], ["Ga", 0.6667, 0.6667, 0.4513], ["Ga", 0.8333, 1.0, 0.4513], ["Ga", 0.6667, 0.1667, 0.4513], ["Ga", 0.8333, 0.5, 0.4513], ["Ga", 0.0, 0.8333, 0.4513], ["Ga", 1.0, 0.3333, 0.4513], ["N", 0.0, 0.5, 0.437], ["N", 0.1667, 0.8333, 0.437], ["N", 0.0, 0.0, 0.437], ["N", 0.1667, 0.3333, 0.437], ["N", 0.3333, 0.6667, 0.437], ["N", 0.3333, 0.1667, 0.437], ["N", 0.5, 0.5, 0.437], ["N", 0.6667, 0.8333, 0.437], ["N", 0.5, 0.0, 0.437], ["N", 0.6667, 0.3333, 0.437], ["N", 0.8333, 0.6667, 0.437], ["N", 0.8333, 0.1667, 0.437], ["Ga", 0.0, 0.5, 0.3934], ["Ga", 0.1667, 0.8333, 0.3934], ["Ga", 0.0, 0.0, 0.3934], ["Ga", 0.1667, 0.3333, 0.3934], ["Ga", 0.3333, 0.6667, 0.3934], ["Ga", 0.3333, 0.1667, 0.3934], ["Ga", 0.5, 0.5, 0.3934], ["Ga", 0.6667, 0.8333, 0.3934], ["Ga", 0.5, 0.0, 0.3934], ["Ga", 0.6667, 0.3333, 0.3934], ["Ga", 0.8333, 0.6667, 0.3934], ["Ga", 0.8333, 0.1667, 0.3934], ["N", 0.1667, 0.6667, 0.3792], ["N", 0.3333, 1.0, 0.3792], ["N", 0.1667, 0.1667, 0.3792], ["N", 0.3333, 0.5, 0.3792], ["N", 0.5, 0.8333, 0.3792], ["N", 0.5, 0.3333, 0.3792], ["N", 0.6667, 0.6667, 0.3792], ["N", 0.8333, 1.0, 0.3792], ["N", 0.6667, 0.1667, 0.3792], ["N", 0.8333, 0.5, 0.3792], ["N", 0.0, 0.8333, 0.3792], ["N", 1.0, 0.3333, 0.3792], ["H", 0.3333, 1.0, 0.3565], ["H", 0.1667, 0.1667, 0.3565], ["H", 0.3333, 0.5, 0.3565], ["H", 0.5, 0.8333, 0.3565], ["H", 0.6667, 0.6667, 0.3565], ["H", 0.6667, 0.1667, 0.3565], ["H", 0.8333, 0.5, 0.3565], ["H", 0.0, 0.8333, 0.3565], ["H", 1.0, 0.3333, 0.3565], ["Ga", 0.9977, 0.4978, 0.9992], ["Ga", 0.1674, 0.8367, 0.999], ["Ga", 0.0045, 0.0068, 0.9985], ["Ga", 0.1701, 0.3358, 0.9968], ["Ga", 0.3305, 0.6659, 0.9989], ["Ga", 0.3363, 0.1694, 0.9995], ["Ga", 0.5035, 0.4941, 0.9993], ["Ga", 0.6645, 0.8292, 0.9975], ["Ga", 0.5001, 0.0006, 0.0071], ["Ga", 0.6652, 0.3329, 0.0011], ["Ga", 0.8334, 0.6646, 0.0094], ["Ga", 0.8351, 0.1668, 0.9979], ["N", 0.1645, 0.6678, 0.0137], ["N", 0.3324, 0.9995, 0.0149], ["N", 0.1697, 0.1694, 0.014], ["N", 0.3376, 0.5023, 0.013], ["N", 0.4997, 0.8321, 0.0137], ["N", 0.5005, 0.3304, 0.0159], ["N", 0.6658, 0.6649, 0.0151], ["N", 0.832, 0.998, 0.0127], ["N", 0.6692, 0.1659, 0.0146], ["N", 0.8337, 0.4981, 0.0158], ["N", 0.0006, 0.8362, 0.014], ["N", 0.0014, 0.3337, 0.0135], ["Ga", 0.1663, 0.6666, 0.0571], ["Ga", 0.3319, 0.0005, 0.0584], ["Ga", 0.1673, 0.1682, 0.057], ["Ga", 0.3331, 0.4993, 0.0566], ["Ga", 0.4998, 0.8312, 0.0579], ["Ga", 0.4995, 0.333, 0.0582], ["Ga", 0.664, 0.6661, 0.0586], ["Ga", 0.8332, 0.0, 0.0565], ["Ga", 0.6691, 0.1679, 0.0583], ["Ga", 0.8339, 0.4979, 0.0591], ["Ga", 0.0023, 0.8365, 0.0583], ["Ga", 0.001, 0.3333, 0.0568], ["N", 0.0, 0.5, 0.0721], ["N", 0.1667, 0.8333, 0.0721], ["N", 0.0, 0.0, 0.0721], ["N", 0.1667, 0.3333, 0.0721], ["N", 0.3333, 0.6667, 0.0721], ["N", 0.3333, 0.1667, 0.0721], ["N", 0.5, 0.5, 0.0721], ["N", 0.6667, 0.8333, 0.0721], ["N", 0.5, 0.0, 0.0721], ["N", 0.6667, 0.3333, 0.0721], ["N", 0.8333, 0.6667, 0.0721], ["N", 0.8333, 0.1667, 0.0721], ["Ga", 0.0, 0.5, 0.1157], ["Ga", 0.1667, 0.8333, 0.1157], ["Ga", 0.0, 0.0, 0.1157], ["Ga", 0.1667, 0.3333, 0.1157], ["Ga", 0.3333, 0.6667, 0.1157], ["Ga", 0.3333, 0.1667, 0.1157], ["Ga", 0.5, 0.5, 0.1157], ["Ga", 0.6667, 0.8333, 0.1157], ["Ga", 0.5, 0.0, 0.1157], ["Ga", 0.6667, 0.3333, 0.1157], ["Ga", 0.8333, 0.6667, 0.1157], ["Ga", 0.8333, 0.1667, 0.1157], ["N", 0.1667, 0.6667, 0.1299], ["N", 0.3333, 1.0, 0.1299], ["N", 0.1667, 0.1667, 0.1299], ["N", 0.3333, 0.5, 0.1299], ["N", 0.5, 0.8333, 0.1299], ["N", 0.5, 0.3333, 0.1299], ["N", 0.6667, 0.6667, 0.1299], ["N", 0.8333, 1.0, 0.1299], ["N", 0.6667, 0.1667, 0.1299], ["N", 0.8333, 0.5, 0.1299], ["N", 0.0, 0.8333, 0.1299], ["N", 1.0, 0.3333, 0.1299], ["Ga", 0.1667, 0.6667, 0.1735], ["Ga", 0.3333, 1.0, 0.1735], ["Ga", 0.1667, 0.1667, 0.1735], ["Ga", 0.3333, 0.5, 0.1735], ["Ga", 0.5, 0.8333, 0.1735], ["Ga", 0.5, 0.3333, 0.1735], ["Ga", 0.6667, 0.6667, 0.1735], ["Ga", 0.8333, 1.0, 0.1735], ["Ga", 0.6667, 0.1667, 0.1735], ["Ga", 0.8333, 0.5, 0.1735], ["Ga", 0.0, 0.8333, 0.1735], ["Ga", 1.0, 0.3333, 0.1735], ["N", 0.0, 0.5, 0.1877], ["N", 0.1667, 0.8333, 0.1877], ["N", 0.0, 0.0, 0.1877], ["N", 0.1667, 0.3333, 0.1877], ["N", 0.3333, 0.6667, 0.1877], ["N", 0.3333, 0.1667, 0.1877], ["N", 0.5, 0.5, 0.1877], ["N", 0.6667, 0.8333, 0.1877], ["N", 0.5, 0.0, 0.1877], ["N", 0.6667, 0.3333, 0.1877], ["N", 0.8333, 0.6667, 0.1877], ["N", 0.8333, 0.1667, 0.1877], ["Ga", 0.0, 0.5, 0.2313], ["Ga", 0.1667, 0.8333, 0.2313], ["Ga", 0.0, 0.0, 0.2313], ["Ga", 0.1667, 0.3333, 0.2313], ["Ga", 0.3333, 0.6667, 0.2313], ["Ga", 0.3333, 0.1667, 0.2313], ["Ga", 0.5, 0.5, 0.2313], ["Ga", 0.6667, 0.8333, 0.2313], ["Ga", 0.5, 0.0, 0.2313], ["Ga", 0.6667, 0.3333, 0.2313], ["Ga", 0.8333, 0.6667, 0.2313], ["Ga", 0.8333, 0.1667, 0.2313], ["N", 0.1667, 0.6667, 0.2456], ["N", 0.3333, 1.0, 0.2456], ["N", 0.1667, 0.1667, 0.2456], ["N", 0.3333, 0.5, 0.2456], ["N", 0.5, 0.8333, 0.2456], ["N", 0.5, 0.3333, 0.2456], ["N", 0.6667, 0.6667, 0.2456], ["N", 0.8333, 1.0, 0.2456], ["N", 0.6667, 0.1667, 0.2456], ["N", 0.8333, 0.5, 0.2456], ["N", 0.0, 0.8333, 0.2456], ["N", 1.0, 0.3333, 0.2456], ["H", 0.3333, 1.0, 0.2683], ["H", 0.1667, 0.1667, 0.2683], ["H", 0.3333, 0.5, 0.2683], ["H", 0.5, 0.8333, 0.2683], ["H", 0.6667, 0.6667, 0.2683], ["H", 0.6667, 0.1667, 0.2683], ["H", 0.8333, 0.5, 0.2683], ["H", 0.0, 0.8333, 0.2683], ["H", 1.0, 0.3333, 0.2683], ["Sc", 0.1653, 0.6627, 0.6901], ["Sc", 0.2669, 0.0681, 0.8196], ["O", 0.4295, 0.0345, 0.8284], ["O", 0.6791, 0.3309, 0.9617], ["O", 0.8203, 0.6871, 0.7917], ["O", 0.6606, 0.8516, 0.6668], ["Sc", 0.8865, 0.0105, 0.7511], ["O", 0.9694, 0.5704, 0.8416], ["O", 0.8422, 0.1786, 0.9573], ["O", 0.4032, 0.2509, 0.8434], ["La", 0.6387, 0.6703, 0.7495], ["O", 0.8491, 0.6875, 0.6653], ["O", 0.4919, 0.4959, 0.668], ["Sc", 0.6637, 0.5497, 0.8749], ["O", 0.0541, 0.8797, 0.9032], ["Sc", 0.2021, 0.0355, 0.9296], ["O", 0.8552, 0.8559, 0.7208], ["O", 0.694, 0.1531, 0.8492], ["O", 0.9984, 0.1417, 0.7838], ["Sc", 0.316, 0.9917, 0.6861], ["Sc", 0.834, 0.9797, 0.6859], ["O", 0.1534, 0.8235, 0.6651], ["Sc", 0.991, 0.1708, 0.8255], ["Sc", 0.7546, 0.7925, 0.8201], ["La", 0.8687, 0.5088, 0.7574], ["O", 0.848, 0.1504, 0.6647], ["O", 0.2867, 0.8203, 0.718], ["La", 0.5364, 0.3228, 0.705], ["O", 0.1445, 0.9325, 0.7867], ["O", 0.0187, 0.0136, 0.9578], ["O", 0.4542, 0.098, 0.7207], ["O", 0.2937, 0.4642, 0.8818], ["O", 0.01, 0.9987, 0.6664], ["Sc", 0.9956, 0.9839, 0.8729], ["O", 0.4649, 0.6782, 0.7222], ["O", 0.7208, 0.8804, 0.7818], ["O", 0.5314, 0.8388, 0.8385], ["O", 0.3128, 0.6698, 0.9583], ["La", 0.2978, 0.6642, 0.7581], ["O", 0.3604, 0.1857, 0.7803], ["O", 0.1315, 0.6434, 0.8979], ["O", 0.4244, 0.9133, 0.7703], ["O", 0.3554, 0.1583, 0.9599], ["Sc", 0.5205, 0.2971, 0.9327], ["La", 0.9585, 0.3046, 0.7021], ["O", 0.6661, 0.3962, 0.8522], ["Sc", 0.3081, 0.2765, 0.8786], ["O", 0.8935, 0.7849, 0.85], ["La", 0.6694, 0.9759, 0.8824], ["Sc", 0.3016, 0.9939, 0.7531], ["O", 0.6562, 0.2542, 0.9067], ["O", 0.5005, 0.4225, 0.9007], ["O", 0.4767, 0.9929, 0.6644], ["Sc", 0.0128, 0.1872, 0.9323], ["Sc", 0.1055, 0.5297, 0.8156], ["O", 0.521, 0.47, 0.9599], ["Sc", 0.3424, 0.8533, 0.8512], ["La", 0.5336, 0.9129, 0.7056], ["O", 0.1628, 0.8636, 0.8454], ["Sc", 0.1492, 0.6743, 0.941], ["O", 0.1711, 0.5153, 0.7172], ["La", 0.2306, 0.3029, 0.7627], ["La", 0.428, 0.5681, 0.9304], ["O", 0.5929, 0.6026, 0.8359], ["Sc", 0.4498, 0.64, 0.854], ["Sc", 0.5218, 0.1709, 0.8693], ["O", 0.9836, 0.655, 0.7129], ["O", 0.2618, 0.6338, 0.8437], ["Sc", 0.9962, 0.829, 0.6958], ["O", 0.6715, 0.3592, 0.6631], ["O", 0.7562, 0.3299, 0.7965], ["O", 0.7987, 0.3758, 0.7153], ["O", 0.3317, 0.1631, 0.666], ["O", 0.8251, 0.6177, 0.9026], ["O", 0.976, 0.3241, 0.907], ["Sc", 0.1142, 0.4673, 0.879], ["O", 0.4453, 0.5145, 0.7789], ["O", 0.04, 0.16, 0.7225], ["Sc", 0.8456, 0.5152, 0.6808], ["O", 0.1581, 0.4483, 0.7834], ["O", 0.0067, 0.35, 0.8417], ["O", 0.1379, 0.1549, 0.9042], ["O", 0.8425, 0.9932, 0.843], ["Sc", 0.0184, 0.7615, 0.8103], ["Sc", 0.8238, 0.329, 0.9337], ["O", 0.3697, 0.1505, 0.9014], ["O", 0.1737, 0.3363, 0.9566], ["O", 0.1745, 0.9995, 0.7156], ["O", 0.7645, 0.0469, 0.724], ["O", 0.6468, 0.4685, 0.7482], ["O", 0.1617, 0.8468, 0.9582], ["O", 0.1337, 0.1343, 0.8437], ["O", 0.6432, 0.7828, 0.9586], ["O", 0.086, 0.6531, 0.7852], ["O", 0.9816, 0.5117, 0.9588], ["La", 0.5552, 0.3978, 0.8027], ["O", 0.3301, 0.3407, 0.7156], ["Sc", 0.348, 0.514, 0.6904], ["Sc", 0.1784, 0.1748, 0.691], ["Sc", 0.8112, 0.3569, 0.8389], ["O", 0.4515, 0.9581, 0.8852], ["O", 0.1697, 0.3329, 0.6676], ["O", 0.8659, 0.9862, 0.9058], ["Sc", 0.0045, 0.7098, 0.8764], ["La", 0.612, 0.0291, 0.8008], ["La", 0.8343, 0.7988, 0.9327], ["O", 0.002, 0.4982, 0.6643], ["O", 0.3217, 0.6607, 0.666], ["O", 0.5792, 0.7084, 0.8906]]}, "definitions": "The barrier for holes is the channel's valence edge less the insulator's, and that for electrons is the insulator's conduction edge less the channel's. By our own rule, the glass's valence edge passes over one filled level for every 20 anions, which in oxides usually puts it 0.2 to 0.7 eV under the highest, and with nitrogen can put it further. Its conduction edge passes over up to as many empty levels that are spread over fewer than ten atoms.", "run_times": ["r²SCAN and HSE06 on the channel's crystal (4 atoms): 11 s on 16 vCPUs (Intel Xeon).", "melt, quench and vibrations of the glass with PET-MAD, 6 runs (100 atoms): 1,862 to 2,457 s each on 4 vCPUs (AMD EPYC).", "r²SCAN relaxation of the glass in the DFT code, 6 runs (100 atoms): 125 to 607 s each on 16 vCPUs (AMD EPYC, Intel Xeon).", "levels of the glass in the DFT code, once with HSE06 and twice with dielectric-dependent PBE0, 6 runs (100 atoms): 281 to 528 s each on 16 vCPUs (AMD EPYC).", "melt and quench of the insulator on the channel with PET-MAD, 10 runs (277 atoms): 1,142 to 1,616 s each on 16 vCPUs (AMD EPYC).", "r²SCAN relaxation of the stack in the DFT code, 10 runs (367 atoms): 373 to 1,009 s each on 16 vCPUs (AMD EPYC, Intel Xeon)."]}